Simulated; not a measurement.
{"formula": "Sn(PF6)F", "space_group": "P1", "property": "large polarons", "method": {"name": "r²SCAN+rVV10, by Fröhlich's model and Feynman's solution of it, from the band masses, the Born charges and the vibrations at Γ, with the response to a field in r²SCAN", "program": "dft", "known_error": "In our tests on six simple semiconductors and halides, the electrons' coupling lay within 20% of the value that follows from measurements in five (listed by Devreese, arXiv:cond-mat/0004497) and was half of it in CuCl (whose measured phonon we took from memory), and holes, edges of d or f bands and compounds of Pb, Bi or Po weren't tested."}, "notes": ["Spin–orbit coupling is left out. Where an edge is made of the levels of Sn, other than s levels, it can change that carrier's mass severalfold, and the other values change with the mass.", "Masses are in electron masses, at the polar phonons' energy from each band edge, and α is the Fröhlich coupling. The model leaves out short-range forces, which can trap a carrier whatever its α.", "Here k is in the reciprocal vectors of the cell that is given.", "The remaining notes are on the crystal's structure and ground state.", "The gap of a halide in r²SCAN+rVV10 is typically 25 to 35% too narrow, by our tests."], "values": {"electron_frohlich_coupling": 8.59, "electron_polaron_binding_meV": null, "electron_polaron_mass_m_e": null, "hole_frohlich_coupling": 16.1, "hole_polaron_binding_meV": null, "hole_polaron_mass_m_e": null, "mean_longitudinal_polar_phonon_meV": 35}, "structure": {"cell": {"a": 4.697, "b": 6.998, "c": 7.218, "alpha": 105.32, "beta": 103.42, "gamma": 90.5}, "sites": [["Sn", "1a", 0, 0, 0], ["Sn", "1a", 0.3491, 0.6933, 0.597], ["P", "1a", 0.5954, 0.5394, 0.0864], ["P", "1a", 0.887, 0.158, 0.5167], ["F", "1a", 0.0279, 0.9495, 0.4279], ["F", "1a", 0.0847, 0.1621, 0.7375], ["F", "1a", 0.1533, 0.2774, 0.4795], ["F", "1a", 0.3365, 0.4197, 0.1269], ["F", "1a", 0.3923, 0.5331, 0.8649], ["F", "1a", 0.4656, 0.7466, 0.1751], ["F", "1a", 0.5396, 0.9243, 0.868], ["F", "1a", 0.627, 0.0338, 0.5547], ["F", "1a", 0.6955, 0.1438, 0.2962], ["F", "1a", 0.7233, 0.3342, 0.9894], ["F", "1a", 0.7583, 0.3624, 0.6064], ["F", "1a", 0.8007, 0.5497, 0.301], ["F", "1a", 0.8573, 0.6612, 0.0399], ["F", "1a", 0.986, 0.7701, 0.7274]], "relaxed_in": "r²SCAN+rVV10", "starting_structure": "a guess, made by putting other elements into another crystal's structure, and relaxing or resizing it with learned potentials"}, "ground_state": {"method": "r²SCAN+rVV10", "program": "dft", "energy_above_hull_meV_per_atom": 0, "magnetic_order": "none"}, "notes_on_the_results": {"notes": ["ε∞ is 2.51 and ε₀ is 14.3, and 1/ε∞ − 1/ε₀, as a mean over directions, is 0.328. The longitudinal polar modes that screen most lie between 13 and 112 meV. One mean stands for them only roughly.", "Electrons, at the zone-boundary point k = (0, 0.5, −0.5): the conductivity mass is 1.3, and α uses ⟨√m⟩² = 1.5. Summed over the polar modes, α is 8.59, and with a mean phonon of 35 meV the length √(ħ/2mω) is 8.6 Å. The polaron is bound by 377 meV, and its mass is 80. With the band's anisotropy, the coupling adds to the polaron's mass, to first order, as α = 10.15 would in a round band. By direction and band, the masses run from about 0.66 to 3.3 or more, so one mass stands for them only roughly. The polaron's binding and mass count as no value, since so strongly coupled a carrier may well trap itself and hop, which a large polaron's model doesn't describe.", "Holes, at Γ: the conductivity mass is 4.8, and α uses ⟨√m⟩² = 5.2. Summed over the polar modes, α is 16.15, and with a mean phonon of 36 meV the length √(ħ/2mω) is 4.5 Å. The polaron is bound by 1080 meV, and its mass is 8800. With the band's anisotropy, the coupling adds to the polaron's mass, to first order, as α = 21.10 would in a round band. By direction and band, the masses run from about 2.2 to 38 or more, so one mass stands for them only roughly. The polaron's binding and mass count as no value, since so strongly coupled a carrier may well trap itself and hop, which a large polaron's model doesn't describe. Many carriers would lie further from the edge than the band was followed, so the conductivity mass and the polaron's mass are rough. At the zone-boundary point k = (0, 0.5, −0.5) the valence bands are within 0.03 eV of this edge, which a parabola with that conductivity mass wouldn't be, so the holes' values are rough.", "Each band within 0.12 eV of an edge is calculated out to 0.4 Å⁻¹ from it, and interpolated smoothly between the calculated directions. The conductivity mass is from the carriers' mean squared speed in those bands, by Boltzmann's weights. Their kT is set to two fifths of the phonons' energy, so that a parabolic band's current would be carried at that energy.", "For the coupling and the range of masses, a band is taken as a parabola in each direction, which understates α and the polaron's mass where it flattens further out. Where it doesn't reach the phonons' energy, the parabola is fitted where it comes nearest to that, and is rough. In the coupling, a split-off band counts by its Boltzmann factor at 300 K, or is left out if it's over 0.04 eV away and flat in some direction. A polaron's mass is the conductivity mass times the factor that Feynman's whole solution gives for the ellipsoid that best fits its band."]}, "run_times": {"this_property": ["r²SCAN+rVV10 finite-difference Γ-point phonons with their ground state (18 atoms, 45 k-points): 4.7 min on 16 vCPUs (AMD EPYC).", "r²SCAN DFPT permittivity and Born charges with their ground state (18 atoms, 45 k-points, further k-points of its own for the field's response): 22 s on 16 vCPUs (AMD EPYC).", "r²SCAN+rVV10 single point with band energies, 2 runs (18 atoms, 45 k-points, bands at 189 k-points): 26 s each on 16 vCPUs (AMD EPYC).", "Together these used 95 vCPU-minutes."]}}